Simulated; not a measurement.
{"property": "how strain changes a hop's barrier", "host": "bixbyite In2O3", "formula": "In2O3", "defect": "an interstitial Na", "symbol": "Na_i", "method": "Plane-wave PAW DFT, in a supercell of 160 sites with one k-point away from Γ, Gaussian smearing of 0.01 eV and no symmetry, at 0 K and without vibrations, dispersion or spin–orbit coupling. The starts are the lowest form and the highest saddle of the lowest path for long-range travel that a search with elastic bands had found in r²SCAN, without strain and with an older build. r²SCAN relaxed the atoms to 0.005 eV/Å without strain, and to 0.01 at each strain of the series. The saddle, to twice those forces, came from a minimum-mode search that tested its curvature and order once but not its ends, and was mostly followed by relaxations across that mode and our own Newton steps along it. HSE06 and PBEsol each moved the atoms again, without strain. Each method has its own lattice and elastic constants, and its cutoff's middle is 570 eV in r²SCAN, 510 eV in HSE06 and 510 eV in PBEsol. Each relaxed cell was searched for lower electronic states. A strained one starts from the unstrained structure and magnetic order, so another form may come lower under strain. Dipoles come from the stress less the perfect supercell's, averaged over the defect's own symmetry. Charged formation energies have Kumagai and Oba's correction, with r²SCAN's static permittivity and its slope in the strain. Their dipoles take the band edge's own slope, in place of the program's estimated offset. A barrier is a plain difference of energies.", "known_error": "This kind missed its check against measurements. The main methods missed five measured migration volumes, all small, by 93% of their mean size on average. Only one was in a host with a gap, germanium, where r²SCAN has the right sign but over twice the size. No saddle's anisotropy was checked. A migration volume can depend on the supercell's size, mostly in oxides and Ge. In r²SCAN a larger supercell changed 13 of 77 migration volumes by over 10% and 0.5 Å³, with a median of 19% among those. Ten of them were among the 32 in oxides, and two among the five in Ge.", "definitions": "Strain and stress are positive in tension. The conventional cell's a lies along x and its b in the plane of x and y, and tensors are listed as xx, yy, zz, yz, xz and xy. The elastic dipole is minus the formation energy's slope in the strain, with the atoms' chemical potentials fixed. The relaxation volume is that energy's slope in the pressure, where 1 Å³ is 6.24 meV/GPa. It's the crystal's change of volume at a fixed number of sites. An atom's listed neighbours are only its nearest, and may leave out bonds that are over about a tenth longer. A charged defect's values depend on where its electrons go, and have the Fermi level tied to the valence band's top unless they name the conduction band. Where a strain splits either edge, dipoles and slopes take its mean. The barrier is the saddle's energy over the lowest form's, which needn't lie beside it, and leaves out the defect's formation. The migration dipole is the saddle's less the mean over the lowest form's orientations, and a positive migration volume means that pressure raises the barrier. Under biaxial strain the crystal is a film on the named plane with a free face, and under uniaxial stress a bar along the named direction with free sides, both by linear elasticity. Slopes are for the printed orientation under each equivalent plane or direction. The series takes at each sign the one that lowers the energy most, as if the defect could turn, and does so for the form and the saddle separately, so it gives the easiest copy of this hop, which needn't be enough for long-range travel. The barrier's slopes hold only while a strain splits the lowest form's orientations by less than kT.", "notes": ["Another form lay within 0.15 eV of the lowest, and could fall below it under strain.", "This charge needn't be the stable one at a given Fermi level."], "host_crystal": {"space_group": "Ia-3", "a_b_c_Å": {"r²SCAN": [10.157, 10.157, 10.157], "HSE06": [10.139, 10.139, 10.139], "PBEsol": [10.161, 10.161, 10.161]}, "volume_per_atom_Å3": {"r²SCAN": 13.1, "HSE06": 13.03, "PBEsol": 13.11}, "bulk_modulus_GPa": {"r²SCAN": 169, "HSE06": 171, "PBEsol": 159}, "elastic_constants_in_r²SCAN_GPa": {"C11": 254, "C12": 127, "C44": 65}, "band_gap_eV": {"r²SCAN": 1.67, "HSE06": 2.64, "PBEsol": 1.04}, "gap_under_pressure_meV_per_GPa": {"r²SCAN": 33.7, "HSE06": 37.1, "PBEsol": 33.1}}, "lowest_form": {"charge": 1, "net_spin_μB": 0, "structure_in_r²SCAN": {"point_group_within_0.1_Å": "3", "in_words": "One Na lies between the sites, with 6 O at 2.26 to 2.31 Å and 4 In at 2.57 to 2.58 Å.", "nearest_atoms_Å": ["Na 0.00 0.00 0.00", "O -2.26 0.02 -0.07", "O 0.02 0.07 2.26", "O 0.07 -2.26 -0.02", "O -0.34 0.03 -2.28", "O 0.03 2.28 0.34", "O 2.28 -0.34 -0.03", "In 1.33 -1.45 -1.66", "In -1.45 1.66 -1.33", "In 1.66 1.33 1.45", "In -1.49 -1.49 1.49"]}, "Bader_charges_and_volumes_in_r²SCAN": "Na +0.83 e and 6.3 Å³; the perfect host's In +1.96 e and 12.3 Å³; the perfect host's O -1.30 e and 13.6 Å³", "elastic_dipole_eV": {"r²SCAN": [8.5, 8.5, 8.5, -0.1, -0.1, 0.1], "HSE06": [8.5, 8.5, 8.5, -0.1, -0.1, 0.1], "PBEsol": [8.5, 8.5, 8.5, -0.1, -0.1, 0.1]}, "relaxation_volume_Å3": {"r²SCAN": 8.0, "HSE06": 7.9, "PBEsol": 8.5}, "relaxation_volume_with_the_Fermi_level_at_the_conduction_band_Å3": {"r²SCAN": 13.4, "HSE06": 13.9, "PBEsol": 13.8}}, "saddle": {"charge": 1, "net_spin_μB": 0, "structure_in_r²SCAN": {"point_group_within_0.1_Å": "1", "in_words": "One Na lies between the sites, with 3 O at 2.00 to 2.05 Å and 3 In at 2.54 to 2.67 Å. The host's other largest moves are In by 0.41 Å and In by 0.38 Å.", "nearest_atoms_Å": ["Na 0.00 0.00 0.00", "O 0.90 -0.62 1.68", "O 0.95 1.76 -0.27", "O -1.67 -0.68 -0.97", "In -0.77 0.89 -2.25", "In -0.71 -2.35 0.76", "In 2.52 0.58 0.68"]}, "Bader_charges_and_volumes_in_r²SCAN": "Na +0.82 e and 6.7 Å³", "elastic_dipole_eV": {"r²SCAN": [16.6, 13.6, 12.8, -3.6, 5.0, 2.6], "HSE06": [16.8, 13.9, 12.8, -3.6, 5.5, 2.5], "PBEsol": [16.1, 13.4, 12.4, -3.4, 4.8, 2.5]}, "relaxation_volume_Å3": {"r²SCAN": 13.6, "HSE06": 13.6, "PBEsol": 14.1}, "relaxation_volume_with_the_Fermi_level_at_the_conduction_band_Å3": {"r²SCAN": 19.0, "HSE06": 19.5, "PBEsol": 19.4}}, "hop": {"largest_moves_between_its_ends": "Na by (-1.2, 1.2, 1.3) Å", "barrier_eV": {"r²SCAN": 1.23, "HSE06": 1.18, "PBEsol": 1.13}, "migration_dipole_eV": {"r²SCAN": [8.1, 5.2, 4.3, -3.6, 5.0, 2.6], "HSE06": [8.4, 5.4, 4.3, -3.6, 5.5, 2.5], "PBEsol": [7.6, 4.9, 3.9, -3.4, 4.8, 2.5]}, "migration_volume_Å3": {"r²SCAN": 5.6, "HSE06": 5.6, "PBEsol": 5.5}, "slopes_of_the_barrier": {"meV_per_%_of_biaxial_strain": {"(0 0 1)": {"r²SCAN": -90, "HSE06": -96, "PBEsol": -86}, "(0 1 0)": {"r²SCAN": -73, "HSE06": -74, "PBEsol": -66}, "(1 0 0)": {"r²SCAN": -13, "HSE06": -16, "PBEsol": -12}}, "meV_per_%_of_strain_under_uniaxial_stress": {"[1 1 0]": {"r²SCAN": -65, "HSE06": -65, "PBEsol": -62}, "[1 -1 0]": {"r²SCAN": 3, "HSE06": 1, "PBEsol": 4}, "[1 0 -1]": {"r²SCAN": 41, "HSE06": 47, "PBEsol": 41}, "[1 0 1]": {"r²SCAN": -91, "HSE06": -97, "PBEsol": -86}, "[0 1 -1]": {"r²SCAN": -52, "HSE06": -53, "PBEsol": -50}, "[0 1 1]": {"r²SCAN": 43, "HSE06": 43, "PBEsol": 42}}}, "classical_rates_with_an_assumed_prefactor_of_1e13_per_s": {"at_400_°C": {"log10_of_hops_per_s": {"r²SCAN": 3.8, "HSE06": 4.2, "PBEsol": 4.6}, "factor_at_1_GPa_of_pressure": {"r²SCAN": 0.55, "HSE06": 0.54, "PBEsol": 0.55}, "range_of_the_methods_in_decades": 0.8}}}, "agreement_of_the_methods": "Each of the defect's volumes and slopes has 3 methods. Of the 13 that aren't close to zero, they agree on every sign, and their range is a median 6% of the largest size.", "series_in_r²SCAN": {"hydrostatic_pressure": {"volume_change_%": [-1.5, 0.0, 1.5], "pressure_GPa": [2.63, 0.0, -2.44], "lowest_form": {"mean_distance_from_Na_to_its_6_nearest_O_Å": [2.268, 2.283, 2.298]}, "saddle": {"mean_distance_from_Na_to_its_3_nearest_O_Å": [2.014, 2.023, 2.037]}, "barrier_eV": [1.321, 1.234, 1.147]}, "biaxial_strain_on_(0 0 1)_unless_another_is_named": {"strain_%": [-2.0, -1.0, 0.0, 1.0, 2.0], "stress_GPa": [-5.35, -2.6, 0.0, 2.47, 4.81], "volume_change_per_unit_strain": 1.0, "lowest_form": {"mean_distance_from_Na_to_its_6_nearest_O_Å": [2.264, 2.273, 2.283, 2.293, 2.304]}, "saddle": {"plane": ["(1 0 0)", "(1 0 0)", null, "(0 0 1)", "(0 0 1)"], "mean_distance_from_Na_to_its_3_nearest_O_Å": [2.037, 2.03, 2.023, 2.043, 2.061]}, "barrier_eV": [1.217, 1.233, 1.234, 1.128, 1.002]}, "uniaxial_stress_along_[1 1 0]_unless_another_is_named": {"strain_%": [-1.0, 0.0, 1.0], "stress_GPa": [-1.76, 0.0, 1.7], "volume_change_per_unit_strain": 0.34, "lowest_form": {"direction": ["[1 -1 0]", null, "[1 1 0]"], "mean_distance_from_Na_to_its_6_nearest_O_Å": [2.278, 2.283, 2.285]}, "saddle": {"direction": ["[0 1 1]", null, "[1 0 1]"], "mean_distance_from_Na_to_its_3_nearest_O_Å": [2.028, 2.023, 2.039]}, "barrier_eV": [1.184, 1.234, 1.138]}}, "run_times": ["r²SCAN relaxation and search for lower states of the perfect supercell, in the DFT code (160 atoms): 91 s on 16 vCPUs (AMD EPYC).", "r²SCAN relaxation and search for lower states, in the DFT code (161 atoms): 126 s on 16 vCPUs (AMD EPYC).", "r²SCAN relaxations and searches for lower states under strain of the perfect supercell, in the DFT code, 7 runs (160 atoms): 135 to 267 s each on 16 vCPUs (AMD EPYC).", "r²SCAN relaxations and searches for lower states under strain, in the DFT code (161 atoms): 883 s on 16 vCPUs (AMD EPYC).", "r²SCAN saddle search and search for lower states, in the DFT code (161 atoms): 501 s on 16 vCPUs (AMD EPYC).", "r²SCAN saddle searches and searches for lower states under strain, in the DFT code (161 atoms): 1,274 s on 16 vCPUs (AMD EPYC).", "HSE06 relaxation and search for lower states of the perfect supercell, in the DFT code (160 atoms): 33 s on one H200.", "HSE06 relaxation and search for lower states, in the DFT code (161 atoms): 34 s on one H200.", "HSE06 saddle search and search for lower states, in the DFT code (161 atoms): 39 s on one H200.", "PBEsol relaxation and search for lower states of the perfect supercell, in the DFT code (160 atoms): 94 s on 8 vCPUs (AMD EPYC).", "PBEsol relaxation and search for lower states, in the DFT code (161 atoms): 131 s on 8 vCPUs (AMD EPYC).", "PBEsol saddle search and search for lower states, in the DFT code (161 atoms): 208 s on 8 vCPUs (AMD EPYC)."]}